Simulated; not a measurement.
{"formula": "Ce3Pd3Bi4", "space_group": "I-43d", "property": "relaxed structure and ground state", "method": {"name": "RPBE", "program": "dft", "in_general": "The crystal is relaxed with density functional theory in a plane-wave PAW code, using RPBE, a GGA functional, with spin. DFT starts from a learned potential's guess (PET-MAD or PET-OMat) where that lies near the starting structure, and from the starting structure too where the guess goes far. A few collinear magnetic orders are tried wherever a moment survives, and the relaxation keeps the starting symmetry unless such an order lowers it. All this is at 0 K, for perfectly ordered crystals, without zero-point energy, spin–orbit coupling, a Hubbard U or long-range dispersion forces.", "caveats": ["Spin–orbit coupling, which is left out, may narrow or close this gap. In our tests on 266 insulators with bismuth, pooled over methods from PBE and r²SCAN to hybrids and G₀W₀, it took 0.45 eV off the gap in the median, and up to 1.7."]}, "notes": ["Ce's 4f electrons are in the valence. Functionals often place such levels poorly, and we haven't tested RPBE on them."], "structure": {"cell": {"a": 10.165}, "sites": [["Ce", "12a", 0.375, 0, 0.25], ["Pd", "12b", 0.875, 0, 0.25], ["Bi", "16c", 0.0855, 0.0855, 0.0855]], "relaxed_in": "RPBE", "starting_structure": "a calculated one from the Materials Project", "before_relaxation": {"space_group": "I-43d", "cell": {"a": 10.017}, "sites": [["Ce", "12a", 0.375, 0, 0.25], ["Pd", "12b", 0.875, 0, 0.25], ["Bi", "16c", 0.0849, 0.0849, 0.0849]]}}, "values": {"volume_Å3_per_atom": 26.25, "density_g_per_cm3": 9.96, "formation_energy_eV_per_atom": -0.784, "band_gap_eV": 0.13, "least_direct_gap_eV": 0.16, "magnetic_order": "antiferromagnetic", "net_spin_moment_μB_per_formula_unit": 0.0, "largest_atomic_spin_moment_μB": 0.54}, "notes_on_the_results": {"notes": ["Relaxed Ce₃Pd₃Bi₄: space group I-43d, 20 atoms in the primitive cell, 26.25 Å³ per atom, 9.96 g/cm³", "Neighbours: Ce has 4 Pd at 3.11 Å and 8 Bi (4 at 3.49 and 4 at 3.54 Å). Pd has 4 Bi at 2.85 Å and 4 Ce at 3.11 Å. Bi has 3 Pd at 2.85 Å and 6 Ce (3 at 3.49 and 3 at 3.54 Å). The shortest Bi–Bi distance is 3.77 Å.", "Formation energy: −0.784 eV per atom, from fcc Ce (space group Fm-3m), fcc Pd (space group Fm-3m, ferromagnetic in RPBE, unlike the real metal) and rhombohedral Bi (space group R-3m).", "Magnetism: antiferromagnetic, with no net moment. Spins are opposed in half of the Ce–Ce pairs at 4.75 Å and in all at 5.68 Å. The spins form alternating (111) layers, 1.5 Å apart. The moments within atomic spheres, whose radii are about 0.4 of each atom's shortest bond and so grow with it, are Ce ±0.54 μB.", "This is the lowest state found from ten collinear starts. On the structure relaxed from parallel spins, rougher runs with fewer k-points give the states these energies in meV per Ce, by the share of Ce–Ce pairs that are opposed: 2/3 at 4.75 Å and 1/3 at 5.68 Å, −6.6; this order (half at 4.75 Å and all at 5.68 Å), −6.3; 2/3 at 4.75 Å and half at 5.68 Å, −5.6; 2/3 at 4.75 Å and none at 5.68 Å, −4.7; no moments, 0. With the full k-points, and relaxed only where that promised a gain, this state lies 5.7 meV per Ce below the state without moments. Relaxing this order promised next to no gain, so its structure is the one to which the parallel start relaxed. The order that is lowest in the list ends 2.9 meV per Ce above this one. The list leaves out further states, from −4.5 up.", "Band gap (RPBE): 0.13 eV, indirect, from a point near k = (0.88, 0.12, 0.06) to a point near k = (0.51, 0.49, 0.47). The least direct gap is 0.16 eV, at a point near k = (0.76, 0.21, 0.21). Spin–orbit coupling, which is left out, may narrow or close this gap. In our tests on 266 insulators with bismuth, pooled over methods from PBE and r²SCAN to hybrids and G₀W₀, it took 0.45 eV off the gap in the median, and up to 1.7. Here k is in the reciprocal axes of the conventional cell."]}, "run_times": {"this_calculation": ["RPBE single point, 14 runs (20 atoms): from 10 s (32 k-points, light settings) to 3.7 min (3×3×3 k-mesh, spin-polarised, light settings) on 4 vCPUs, summing to 25 min.", "RPBE single point, 8 runs (spin-polarised): from 3.7 min (20 atoms, 3×3×3 k-mesh, light settings) to 44 min (20 atoms, 6×6×6 k-mesh) on 16 vCPUs, summing to 95 min.", "RPBE single point, 2 runs (20 atoms, spin-polarised): 14 min (5×5×5 k-mesh) and 35 min (6×6×6 k-mesh) on 32 vCPUs (Intel Xeon).", "RPBE relaxation, 2 runs (20 atoms, 32 k-points): 42 s (2 steps) and 76 s (5 steps) on 4 vCPUs (AMD EPYC).", "RPBE single point with band energies, 3 runs (20 atoms, 5×5×5 k-mesh, spin-polarised): from 4.1 min (bands at 42 k-points) to 4.7 min (bands at 38 k-points) on 16 vCPUs, summing to 13 min.", "Together these used 57 vCPU-hours."]}}